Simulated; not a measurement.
{"formula": "Mg2GeSe4", "space_group": "Pnma", "property": "point defect", "of": {"defect": "Mg vacancy", "site": ["Mg", "4c", 0.2312, 0.25, 0.4968]}, "method": {"name": "r²SCAN supercell at one k-point, searched from several starting structures in PBEsol, corrected for its size, and set against HSE06's band edges", "program": "VASP 6.6.1, with our DFT code for the band edges and the permittivity, and pydefect 0.10.1 for the correction", "known_error": "This sort of defect wasn't checked systematically, but donors' levels deeper than 0.1 eV were 0.4 eV from measured ones on average, and anion vacancies' 0.6 eV, and localised holes were up to 0.8 eV too deep; formation energies were 0.5 eV off for Schottky and Frenkel pairs, nearly all in halides, and a like calculation of neutral oxygen vacancies was 0.8 eV off."}, "notes": ["At a charge of 0 or above, the vacancy's holes can bond the anions around it in many ways. So further starting structures brought those anions together, or moved one towards the empty site. The most promising new structures, if any, were also relaxed in r²SCAN, and count where it finds them clearly lower. A still lower one isn't ruled out.", "The remaining notes are on the crystal's structure and ground state.", "The gap in r²SCAN is typically 20 to 30% too narrow, by our tests."], "caution": "Some of these results are doubtful; see the notes after them.", "values": {"host_band_gap_eV": 2.43, "stable_charges": [2, 1, 0, -1, -2], "further_charges_may_be_stable": true, "transition_levels": [{"charges": "+2/+1", "above_valence_band_eV": null, "below_conduction_band_eV": null}, {"charges": "+1/0", "above_valence_band_eV": null, "below_conduction_band_eV": null}, {"charges": "0/-1", "above_valence_band_eV": 0.79, "below_conduction_band_eV": 1.64}, {"charges": "-1/-2", "above_valence_band_eV": 0.99, "below_conduction_band_eV": 1.44, "kind": "hole localised at the defect"}], "formation_energy_with_fermi_level_at_valence_band_top_eV": {"+4": 1.46, "+3": 1.17, "+2": 1.08, "+1": null, "0": 1.83, "-1": 2.62, "-2": 3.61}, "formation_energy_with_fermi_level_in_mid_gap_eV": 1.18, "growth_for_these_energies": {"favours_the_defect": "most", "chemical_potentials_from_elements_at_0_K_eV": {"Mg": -3.0}, "in_equilibrium_with": ["elemental Se", "solid GeSe₂ from the Materials Project"]}, "opposite_growth": {"chemical_potentials_from_elements_at_0_K_eV": {"Mg": -2.42}, "in_equilibrium_with": ["elemental Ge", "solid MgSe from the Materials Project"], "adds_to_formation_energy_eV": 0.58}, "unpaired_electrons": {"+2": 0, "+1": 1, "0": 0, "-1": 1, "-2": 0}, "capture_of_a_carrier": {"charge_before": -1, "captures": "electron", "zero_phonon_line_eV": 1.44, "relaxation_energy_eV": 0.4, "mean_phonon_energy_meV": 26, "huang_rhys_factor": 15.7, "classical_barrier_to_nonradiative_capture_eV": 0.67, "emission_peak_if_radiative_eV": 1.04, "emission_width_at_300_K_eV": 0.35}}, "structure": {"cell": {"a": 13.503, "b": 7.856, "c": 6.341}, "sites": [["Mg", "4a", 0, 0, 0], ["Mg", "4c", 0.2312, 0.25, 0.4968], ["Ge", "4c", 0.4116, 0.25, 0.9108], ["Se", "4c", 0.0709, 0.25, 0.748], ["Se", "4c", 0.4073, 0.25, 0.2787], ["Se", "8d", 0.168, 0.5157, 0.2458]], "relaxed_in": "r²SCAN", "starting_structure": "a calculated one from the Materials Project"}, "ground_state": {"method": "r²SCAN", "program": "our DFT code", "energy_above_hull_meV_per_atom": 0, "magnetic_order": "none"}, "notes_on_the_results": {"notes": ["Charges from +4 to −2 were calculated, in a supercell of 56 atoms whose images lie 10.1 Å apart. There, at one mean-value k-point, away from Γ, VASP relaxed 58 defect structures with PBEsol, and then, with r²SCAN, the best at each charge that the defect held. A relaxation stops, often at its first step in the second functional, once it is predicted to gain under 4 meV more in the first or 8 meV in the second, and that gain is counted. One that runs out of steps may have up to 50 meV left. The size correction (after Kumagai and Oba) uses a static permittivity of 9.8 to 11.5 by axis. Of two sites it is on the one that is lowest at a charge of −2, by 0.32 eV in PBEsol. Its other charges were started only there, and on another site its levels may differ.", "Aligned by the mean electrostatic potential, HSE06's valence-band top lies 0.34 eV below r²SCAN's, and its conduction-band bottom 0.22 eV above r²SCAN's, whose gap is 1.87 eV with the supercell's settings. Unless it is said below, a deep level stays put while those edges move, so its depth changes by that edge's shift.", "At the level (−1/−2) the hole is localised on a single Se (one with 1 Ge and 2 Mg neighbours). Its energy is taken from the orbital that it empties, in the distorted cell with that orbital filled, since r²SCAN would spread it out, and moves with the valence-band top from r²SCAN to HSE06. It isn't clear whether one of its orbitals shifts with a band edge from r²SCAN to HSE06, which leaves its level (+2/+1) unsettled.", "At a charge of −2, its 6 nearest Se (at first 2.69 to 2.78 Å away) move about 0.05 Å outwards. At a charge of 0, its 6 nearest Se (at first 2.69 to 2.78 Å away) move by up to 0.2 Å outwards and 0.6 Å inwards, and two Se have formed a bond of 2.37 Å. At a charge of +1, with one unpaired electron and 47% of the atoms' spin on one Se, one Se atom nearby moves 1.0 Å towards the site, and then has 1 Se at 2.37 Å and 1 Ge at 2.44 Å, while one other Se atom moves 0.7 Å towards the site. At a charge of +2, one Se atom nearby moves 2.3 Å, into the empty site, and then has 3 Se at 2.38 to 2.78 Å. At a charge of −1 the defect has the localised hole. 67% of its orbital is on one Se. The Se's bond to Ge, of 2.35 Å, lengthens by 0.09 Å, and its 2 bonds to Mg, of 2.69 Å, lengthen by between 0.07 and 0.17 Å. The Se moves 0.23 Å relative to those neighbours.", "At a charge of +4 it or the atoms near it can rearrange, but the best such structure that was found misses being stable by 0.38 eV where it comes nearest: one Se atom nearby moves 3.1 Å, into the empty site, and then has 5 Se at 2.45 to 2.91 Å.", "At a charge of −1 the defect can capture an electron from the conduction-band bottom, which frees 1.44 eV. The atoms then move, by 3.6 amu^½ Å in mass-weighted distance, and give 0.40 eV to phonons, so the emission peaks at 1.04 eV. Of that relaxation, 0.11 eV is the correction for the cell's size, mostly for the ions' polarisation beyond it. The motion and its forces are only those within the cell. By the forces that set off that motion, the phonons' mean energy is 26 meV, and so the Huang–Rhys factor is 16. That makes the band 0.24 eV wide at half its height in the cold, and 0.35 eV at 300 K. The two states' parabolas cross 0.67 eV up, which is the classical barrier to capture without light. Any error in HSE06's gap passes into these energies. Stiff modes rule the phonons' mean energy, so the Huang–Rhys factor is a lower bound. In our tests in GaN, this method's emission peaks were 0.15 to 0.9 eV too low.", "With the Fermi level at the valence-band top, Ge on Mg's site and a distant vacancy of Ge together cost 1.4 eV less, so there this vacancy may turn into such a pair.", "These numbers aren't settled, and are only for information. With the Fermi level at the valence-band top, the formation energy came out at 1.42 eV at a charge of +1. Counted from the valence-band top, the runs put the level (+2/+1) at 0.34 eV and the level (+1/0) at 0.41 eV.", "With the Fermi level less than 0.62 eV below the conduction-band bottom its energy is below zero, so it would form until it had pushed the Fermi level back.", "The size correction reaches 1.8 eV, so the energy at a charge of +4 is less sure. The charge −1 is stable by only 0.10 eV, which is within this method's error, so it may not be stable at all. At a charge of +2 it has in effect become Se on Mg's site beside a vacancy of Se. No barrier to that change was calculated, so a plain vacancy may persist, with other levels. Only the nearest neighbours are listed, so longer bonds may be left out. HSE06 often makes so wide a gap too narrow, by a few tenths of an eV or, in the widest, by over 2 eV, so levels may lie further from one edge or both than is given, and one just inside the true gap may be missed. The edges' error also passes into the formation energies of charged states, and of those with a shallow or localised carrier.", "The remaining notes are on the crystal's structure and ground state.", "Learned potentials relaxed some other structures of this formula and put them higher, and DFT didn't calculate them, so one may still be lower."]}, "run_times": {"this_property": ["Our DFT code, r²SCAN single point (28 atoms, 18 k-points): 24 s on 4 vCPUs (AMD EPYC).", "Our DFT code, HSE06 single point with band energies (28 atoms, 18 k-points, bands at 1 k-point): 2.7 min on 32 vCPUs (AMD EPYC).", "Our DFT code, r²SCAN single point with band energies (28 atoms, 32 k-points, bands at 4 k-points): 13 s on 16 vCPUs (AMD EPYC).", "Our DFT code, r²SCAN DFPT Γ-point phonons, permittivity and Born charges with their ground state (28 atoms, 24 k-points, further k-points of its own for the field's response): 5.5 min on 16 vCPUs (AMD EPYC).", "pydefect, finite-size charge corrections, 61 runs: 2 to 6 s each on 4 vCPUs, summing to 2.9 min.", "Its runs, timed or not, include those on the perfect crystal, and any on an element, but not those behind its hull of competing phases."]}}